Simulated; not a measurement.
{"formula": "NiSnTe", "space_group": "Pca2_1", "property": "band gap", "method": {"name": "HSE06, without phonons or spin–orbit coupling, but for the values that name the coupling", "program": "dft", "known_error": "In our tests HSE06 closed several narrow gaps, of up to 0.3 eV, and an optical one of 0.75 eV. A zero can also be false where the real crystal has a lower symmetry."}, "notes": ["The calculation keeps the crystal's symmetry, so it could miss a gap that needs orbitals or charges to order, or atoms to pair."], "structure": {"cell": {"a": 6.316, "b": 6.317, "c": 6.313}, "sites": [["Ni", "4a", 0.0034, 0.245, 0], ["Sn", "4a", 0.1376, 0.616, 0.1357], ["Te", "4a", 0.129, 0.124, 0.3679]], "relaxed_in": "r²SCAN", "starting_structure": "a calculated one from the Alexandria database"}, "values": {"band_gap_eV": 0.0, "band_gap_with_spin_orbit_eV": 0.0}, "ground_state": {"method": "r²SCAN", "program": "dft", "energy_above_hull_meV_per_atom": 48, "band_gap_eV": 0.0, "band_gap_with_spin_orbit_eV": 0.0, "magnetic_order": "none"}, "notes_on_the_results": {"notes": ["The valence and conduction bands overlap, by at least 0.45 eV.", "When HSE06 is made self-consistent with spin–orbit coupling, any gap is still under 0.05 eV.", "The remaining notes are on the crystal's structure and ground state.", "Another structure of this formula, one built by analogy in space group Pbca, lies 43 meV per atom below the crystal."]}, "run_times": {"this_property": ["HSE06 single point with band energies (12 atoms, 54 k-points, bands at 12 k-points): 1.9 min on 16 vCPUs (Intel Xeon).", "HSE06 single point (12 atoms, 54 k-points): 16 s on 16 vCPUs (AMD EPYC).", "HSE06+SOC single point with band energies (12 atoms, 54 k-points, bands at 3 k-points): 8.6 min on 32 vCPUs (Intel Xeon).", "Together these used 5.1 vCPU-hours."]}}